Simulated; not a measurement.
{"formula": "YSnBi", "space_group": "Cmcm", "property": "optical response and colour of a metal", "method": {"name": "r²SCAN+rVV10", "program": "dft", "known_error": "In our tests on 21 metals, its reflectance near 633 nm missed the measured one by 4 percentage points in the median, but by 19 to 28 in copper, TiN and AuAl₂, and in an earlier test by 38 in VN."}, "notes": ["The spectrum is that of independent particles, without local fields or spin–orbit coupling. The free electrons' damping isn't calculated, but taken as 0.1 eV. The transitions between bands are smeared by 0.1 eV, and their lifetimes, which would smooth peaks and dips, are left out.", "A reflectance is a flat surface's at normal incidence, and the colour is that of its mirror reflection in daylight. They and ε are means over polarisations. The film is free-standing and has that mean ε, and the sunlight is AM1.5G. The sphere is far smaller than the wavelength, and a value for a range is a mean over photon energy.", "The lowest plasmon is taken as the first energy at which ε₁ rises through zero with an ε₂ under 2, or under 5 if that zero is sharp. The strongest peak of energy loss can lie far higher. Over 8 eV ε₁ often grazes zero, so the plasmon can be many eV wide, and another zero could have counted. Its energy hasn't been tested against measurement."], "structure": {"cell": {"a": 4.528, "b": 16.796, "c": 4.39}, "sites": [["Y", "4c", 0, 0.1006, 0.25], ["Sn", "4c", 0, 0.4419, 0.25], ["Bi", "4c", 0, 0.7486, 0.25]], "relaxed_in": "r²SCAN+rVV10", "starting_structure": "a calculated one from the Alexandria database"}, "values": {"unscreened_plasma_energy_of_free_electrons_eV": 5.43, "least_unscreened_plasma_energy_over_polarisations_eV": 2.89, "polarisation_of_plasmon_and_onset": "along a", "lowest_plasmon_eV": 14.19, "interband_onset_eV": null, "reflectance_percent": {"450 nm": 52, "550 nm": 52, "633 nm": 57, "650 nm": 58}, "permittivity_at_633_nm": {"ε1": -2.0, "ε2": 17}, "interband_ε2": {"0.5 eV": 67, "0.75 eV": 36, "1 eV": 26, "1.25 eV": 22, "1.5 eV": 17, "2 eV": 17, "3 eV": 15, "5 eV": 7.3}, "plasmonic_quality_−ε1/ε2_at_633_nm": 0.12, "colour_CIELAB": {"L*": 78, "a*": 2, "b*": 1, "C*": 2}, "sunlight_absorbed_by_an_opaque_piece_percent": 37, "daylight_through_a_10_nm_film_percent": 26, "width_of_hyperbolic_range_eV": 0.0, "absorption_of_a_small_sphere_in_water_um2_per_um3": {"400 to 700 nm": 16, "700 to 1350 nm": 4.8}, "mean_interband_ε2_from_800_to_2500_nm": 30}, "ground_state": {"method": "r²SCAN+rVV10", "program": "dft", "energy_above_hull_meV_per_atom": 62, "magnetic_order": "none"}, "notes_on_the_results": {"notes": ["The free electrons' plasma energy is 5.43 eV (6.4 along a, 2.9 along b and 6.3 along c). The plasmon is given for light polarised along a, where the crystal conducts best. With the transitions between bands, the lowest plasmon lies at 14.19 eV, where that polarisation's ε₁ rises through zero and ε₂, with the free electrons' part, is 0.27.", "For light polarised along a, the ε₂ of the transitions between bands is already over 1 at 0.3 eV, the lowest energy that is looked at, so no onset is given. A clear window, in which it stays under 1 just above the plasmon, is looked for only where the plasmon lies under 5 eV.", "At 633 nm, by axis, ε is −5.0 + 15i along a, 5.9 + 24i along b and −6.9 + 13i along c. Depending on the polarisation, it reflects 57% along a, 53% along b and 60% along c, a contrast of 7 points.", "The absorption of a small sphere of it in water has no strong, clear peak between 0.5 and 5 eV, but rises to 73 μm² per μm³ by 5 eV. The sphere's plasmon needs ε₁ near −3.5 and a small ε₂.", "From 0.55 eV to 2.82 eV, ε₁ is negative for one polarisation and positive for another, and that is the widest of several such stretches. But to count as hyperbolic it has to be larger in size than ε₂ in both, and no such range is 0.05 eV wide. Within that stretch it comes nearest at 1.20 eV, where ε is −25 + 23i along a, 12 + 27i along b and −32 + 20i along c."]}, "run_times": {"this_property": ["r²SCAN+rVV10 single point with independent-particle optics (6 atoms, 384 k-points, 56 empty bands, k·p interpolation between the k-points): 35 min on 4 vCPUs (AMD EPYC)."]}}